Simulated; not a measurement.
{"formula": "TeS2O8", "space_group": "C2/m", "property": "band gap", "method": {"name": "HSE06, without phonons or spin–orbit coupling, but for the values that name the coupling", "program": "dft", "known_error": "In our tests on 150 semiconductors to which it gave 1 to 4 eV, HSE06 missed the measured gap by 0.3 eV on average, and was up to about 1 eV too narrow in ionic ones."}, "notes": ["HSE06's band edges were sought on its k-mesh, at points where the ground state's bands lie at or near their edges, and where its own levels pointed to a narrower gap. So a place that symmetry doesn't fix is usually taken from those bands, and is only rough.", "The change that spin–orbit coupling makes to the gap is from HSE06 made self-consistent with it.", "In our tests on 16 gaps under 4 eV, HSE06 with the coupling was 0.2 eV narrower than measured on average, and it can be 1 eV narrower in an ionic crystal.", "Coordinates of k are in the reciprocal axes of the conventional cell."], "values": {"band_gap_eV": 3.1, "gap_type": "indirect, but nearly direct", "valence_top_at": "near k = (0.05, 0.48, −0.49)", "conduction_bottom_at": "zone-boundary point k = (0, 0, 0.5)", "least_direct_gap_eV": 3.12, "least_direct_gap_at": "zone-boundary point k = (0, 0, 0.5)", "band_gap_with_spin_orbit_eV": 3.03, "least_direct_gap_with_spin_orbit_eV": 3.05}, "structure": {"cell": {"a": 9.919, "b": 6.118, "c": 4.952, "beta": 103.39}, "sites": [["Te", "2a", 0, 0, 0], ["S", "4i", 0.2023, 0, 0.6743], ["O", "4i", 0.1683, 0, 0.3615], ["O", "4i", 0.349, 0, 0.7748], ["O", "8j", 0.1292, 0.1923, 0.7712]], "relaxed_in": "r²SCAN+rVV10", "starting_structure": "a calculated one from the Alexandria database"}, "ground_state": {"method": "r²SCAN+rVV10", "program": "dft", "energy_above_hull_meV_per_atom": 100, "band_gap_eV": 2.25, "band_gap_with_spin_orbit_eV": 2.19, "magnetic_order": "none"}, "run_times": {"this_property": ["HSE06 single point with band energies, 2 runs (11 atoms, bands at 2 k-points): 12 s (36 k-points) and 18 s (64 k-points) on 16 vCPUs (AMD EPYC).", "HSE06+SOC single point with band energies (11 atoms, 36 k-points, bands at 2 k-points): 73 s on 16 vCPUs (AMD EPYC).", "Together these used 27 vCPU-minutes."]}}